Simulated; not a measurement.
{"step": "Rh(CH2CHCH2)(CO)2* → Rh(CH2CHCH)(CO)2* + H*", "covered_by": "CH3*, 12 in the cell, or 7.6 a nm²", "face": "MnP-type RhSi(011)", "about": "Part of a network of reactions for the thermal atomic layer deposition of RhSi on itself. The slab was cut from the crystal at rev-vdW-DF2's lattice (a = 5.570, b = 3.107, c = 6.393 Å), and is 7.0 Å thick, with its lowest 50% of atoms held and Si outermost. In rev-vdW-DF2 it had the lowest surface energy of 38 endings of 9 low-index faces that aren't polar, each in its smallest cell, at chemical potentials midway between those of the film's equilibria with its two neighbouring solids. In rev-vdW-DF2's tests of this slab with Cl, CO and an adatom, a finer k-mesh than the energies' moved an energy of adsorption by up to 0.02 eV (1.2%), and more held layers by 0.05 eV (3.8%), where the percentages are of those energies' mean size. The film is taken to be this form of the crystal, though it may grow in another, or be amorphous.", "method": "Plane-wave PAW DFT in our DFT code. rev-vdW-DF2 made the structures and vibrations, from starts that learned potentials proposed, and r²SCAN+rVV10, optB88-vdW and RPBE are single points on those structures. optB88-vdW is close kin to rev-vdW-DF2, so their agreement shows little. RPBE has no dispersion, so it binds large fragments too weakly, to the slab and to each other. A star marks what is adsorbed. Energies are electronic, with no zero-point energy unless they say so. PET-MAD ran with D3 dispersion. The slab is Rh48Si48, with its lowest 48 atoms held, in a cell of 1.58 nm² by 25 Å, with a dipole correction. Its k-mesh is 2×2 shifted for structures and 2×2 shifted for energies, which are extrapolated from a Gaussian smearing of 0.2 eV. Each energy had a search for lower electronic states. rev-vdW-DF2's also tested for a magnet, and the other methods have spin only where it found one. In a bond or a structure the slab's atoms are marked (s) and the layer's (l), and z is from the slab's highest atom under the layer alone. Atoms count as bonded within 1.22 times the sum of their covalent radii plus 0.1 Å, and hollows of different stacking aren't told apart. Wavenumbers are with the slab held still, so by the reduced mass the stretch of a bond to one of its atoms is too low, by up to about half where that atom is much the lighter. The layer is held still too, so the stretch of a heavy atom's bond to one of its light atoms can be several times too low. The layer's copies are spectators, and whatever the equation names is added to them. Every structure has that same count, which stay whole on the slab but are arranged anew, and its energy is taken against the layer alone, as its own search arranged it, which needn't be the lowest way. What is added can squeeze the spectators into the rest of a small cell, which can cost more than on a wide face at this coverage. Only a metal atom that is added, bare or in a complex, may bond to spectators, and not if one of its ligands is their like. Any other bond to one counts as another species, and so as another step. Whether such a layer would form, or last at a process's temperature, isn't tested here. Each reactant and product is at its lowest found, in a cell of its own with the whole layer. But Rh(CH2CHCH2)(CO)2* was sought by landing the free molecule, so a lower form may lie behind a barrier. A path may pass through such a form, and the values still count from the given one.", "the_layer_alone_in_rev-vdW-DF2": {"copies_by_their_bonds": {"C to 1 Si": 8, "C to 1 Rh": 4}}, "search": "The learned potential PET-MAD began 18 scans and 40 guesses with the bonds half made, tried tops in 112 further arrangements of the spectators, and refined the lowest. Another search began from a low pose of Rh(CH2CHCH2)(CO)2* that DFT had relaxed. DFT tried only the lowest few paths, and a lower one may exist. Moves between sites, of the spectators too, are taken to be faster than the step.", "known_errors": ["Against 15 barriers of small molecules on Ru, Rh, Ir and NiAl, derived from measurements (three are those of functionals that match molecular beams, one of them RPBE), the mean absolute error was 0.41 eV (46% of the mean size) in rev-vdW-DF2, 0.50 (55%) in r²SCAN+rVV10, 0.35 (39%) in optB88-vdW and 0.16 (18%) in RPBE. On average rev-vdW-DF2 put the 7 from the gas 0.56 eV (77%) too low, the 5 splittings on the surface 0.29 eV (31%) too low and the 3 recombinations 0.28 eV (22%) too high. In rev-vdW-DF2, 29 differences between them of over 0.2 eV (0.87 on average) were 58% off, and 86% had the right sign. So rev-vdW-DF2 missed our pass mark (0.2 eV and 25%, with differences under 50% off and 85% right in sign). RPBE met it. Trends between faces are barely tested. No measured case had a halogen, a precursor or a large ligand, or was on Mo or a silicide.", "In all 26 whole reactions that were checked against tabulated enthalpies (of metal halides, carbonyls and RuO₄), all four methods put the way from the gaseous precursor to the film too far uphill, by a mean 1.6 to 1.9 eV a molecule (47% to 57% of the mean size). Their spread doesn't show this error, and how it's shared among the steps is unknown.", "That check is of clean faces. Among spectators only two values were checked, water's binding among O on Ru and CO's barrier to burning among O on Rh (with 0.44 of a layer, against the measured 0.5), and the mean absolute error was 0.18 eV (20% of the mean size) in rev-vdW-DF2, 0.33 (37%) in r²SCAN+rVV10, 0.18 (21%) in optB88-vdW and 0.27 (30%) in RPBE. These are too few for a pass.", "A lower arrangement may exist. A fragment that is no step's reactant has seldom had such a start.", "Of 161 random states and tops on covered faces, a search twice as long from another seed found one lower by over 0.1 eV for 29 (18%), by 1.12 eV at most, and only a higher one for 25. It found one for 1 of the 2 that had none.", "In 14 random cases with no spin in the narrower cells, VASP's r²SCAN+rVV10 gave the saddles' heights over their two ends within 0.008 eV of this program's on average (1.0% of their mean size), and 0.04 eV at worst."], "outcome": "The top is a saddle that was converged on DFT's forces, with a negative curvature along its mode. DFT relaxations from its two sides gave the structures before and after it. Those could stop at 0.05 eV/Å, so either may be a shelf and no true minimum.", "top_above_the_reactants_eV": {"covered": {"rev-vdW-DF2": 1.69, "r²SCAN+rVV10": 1.81, "optB88-vdW": 1.74, "RPBE": 1.7, "range": "0.12 eV, 7% of their mean size (0.12 eV without RPBE)"}}, "top_above_the_free_molecule_eV": {"covered": {"rev-vdW-DF2": 0.79, "r²SCAN+rVV10": 0.59, "optB88-vdW": 1.08, "RPBE": 4.17, "range": "3.58 eV, 216% of their mean size (0.49 eV without RPBE)", "signs": "agree"}}, "entrance": {"about": "A rough estimate of what it costs to get through the layer. PET-MAD pressed the molecule through the layer onto the slab and lifted it off in several ways, and DFT relaxed only the highest point of the lowest one or two, with the height of its centre held and springs that keep its bonds from stretching far, which can raise it. A point whose layer then moved by over 0.8 Å is passed over, so the easiest way in may be lower. It lay 2.0 Å from the slab. That is no saddle, it includes any rearranging of the layer, and the factor has no entropy. In rev-vdW-DF2 it takes 0.8 eV/Å to hold it there, so it's on a steep slope, and the top lies elsewhere. The layer moved by up to 0.7 Å in that relaxation, so a point further in may lie higher.", "above_the_free_molecule_eV": {"rev-vdW-DF2": 0.53, "r²SCAN+rVV10": 0.38, "optB88-vdW": 0.38, "RPBE": 2.71, "range": "2.33 eV, 233% of their mean size (0.15 eV without RPBE)", "signs": "agree"}, "°C": [200, 300, 400], "log10_Boltzmann_factor": {"rev-vdW-DF2": [-5.6, -4.7, -4.0], "r²SCAN+rVV10": [-4.1, -3.4, -2.9], "optB88-vdW": [-4.0, -3.3, -2.8], "RPBE": [-28.9, -23.9, -20.3], "range": [24.9, 20.6, 17.5], "range_without_RPBE": [1.6, 1.4, 1.2]}}, "rates": {"about": "By transition-state theory, at kT/h over the highest in free energy of the top and the two sides, with no tunnelling, diffusion or count of equivalent paths. Where two fragments meet, a constant is per site, and is to be multiplied by both coverages. The adsorbate's atoms vibrate harmonically on a rigid slab, with imaginary modes and those under 50 cm⁻¹ raised to that, which understates the entropy of what is loosely bound. They leave out the layer's own vibrations and the entropy of its arrangements. The products apart have no energy here, so no rise to them is counted.", "°C": [200, 300, 400], "forward": {"rev-vdW-DF2_zero_point_change_to_the_top_eV": -0.23, "rev-vdW-DF2_prefactor_over_the_top_at_300_°C_per_s": "1.8e+13", "log10_rate_constant_per_s": {"rev-vdW-DF2": [-2.4, 0.4, 2.4], "r²SCAN+rVV10": [-3.6, -0.6, 1.5], "optB88-vdW": [-2.9, 0.0, 2.0], "RPBE": [-2.5, 0.4, 2.4], "range": [1.2, 1.0, 0.9], "range_without_RPBE": [1.2, 1.0, 0.9]}}, "from_the_gas": {"about": "Of an ideal gas that is trapped at every collision, and then either leaves or takes this step, on 15 sites a nm². It assumes a free way to where the path begins, which may be a ready hole in the layer, so the real chance may be orders of magnitude lower, as by the entrance's factor.", "collisions_per_site_and_s_at_10_Pa": [5700.0, 5200.0, 4800.0], "log10_chance_per_collision_if_the_way_in_is_free": {"rev-vdW-DF2": [-14.8, -13.4, -12.5], "r²SCAN+rVV10": [-12.6, -11.7, -11.0], "optB88-vdW": [-17.8, -16.0, -14.6], "RPBE": [-50.8, -43.2, -37.8], "range": [38.2, 31.5, 26.8], "range_without_RPBE": [5.2, 4.3, 3.6]}}}, "in_rev-vdW-DF2": {"apart": {"Rh(CH2CHCH2)(CO)2*": "Rh to 4 Rh and 2 Si; C to 1 Si; C to 1 Rh (×2)"}, "along_the_path": {"before": {"eV_against_the_top_on_the_structures_mesh": -1.7, "parting_C2–H4_Å": 1.1, "bonded": "Rh to 4 Rh and 2 Si; C to 1 Si; C to 1 Rh (×2)"}, "top": {"eV_against_the_top_on_the_structures_mesh": 0.0, "parting_C2–H4_Å": 1.43, "bonded": "Rh to 4 Rh and 2 Si; C to 1 Si; H to 1 Rh; C to 1 Rh (×2)"}, "after": {"eV_against_the_top_on_the_structures_mesh": -0.93, "parting_C2–H4_Å": 3.0, "bonded": "Rh to 4 Rh and 2 Si; C to 1 Si; H to 2 Rh; C to 1 Rh (×2)"}}, "at_the_top": {"bonds_to_the_slab_Å": {"Rh1–Si(s)": [2.31, 2.41], "Rh1–Rh(s)": [2.71, 2.78, 2.79, 2.9], "C2–Si(s)": [1.91], "H4–Rh(s)": [1.87], "C10–Rh(s)": [2.12], "C12–Rh(s)": [2.08]}, "own_bonds_Å": {"C2–C5": 1.4, "Rh1–C7": 2.27, "C5–C7": 1.43, "Rh1–C10": 1.99, "C10–O11": 1.18, "Rh1–C12": 1.97, "C12–O13": 1.19}, "bader_charge_e": -1.52, "bader_charges_e": {"Rh1": -0.14, "C2": -0.7, "C5": -0.01, "C7": -0.13, "C10": 0.77, "O11": -1.13, "C12": 0.75, "O13": -1.13}, "work_function_eV": {"the_layer_alone": 4.35, "with_it": 4.41}, "wavenumbers_cm-1": "1058i 95 137 137 154 173 178 215 218 237 278 303 349 393 398 410 418 461 466 516 549 656 680 797 953 995 1029 1092 1142 1185 1272 1407 1433 1744 1781 2983 2997 3018 3067", "to_the_nearest_spectators_Å": ["H9–H(l) 1.91", "O13–H(l) 2.04", "O11–H(l) 2.39"]}}, "notes": ["In RPBE the reactant lies above the free molecule at this structure, so barriers and rates from that state mean little there."], "run_times": ["a search for a fragment's layers with the learned potential PET-MAD (176 atoms): 6,219 s on 16 vCPUs (AMD EPYC).", "anneals by molecular dynamics, and relaxations with a learned potential, and not DFT (144 atoms): 70 s on one shared H100.", "relaxations with a learned potential, and not DFT (144 atoms): 1 s on one shared H100.", "rev-vdW-DF2 relaxation of a slab in our DFT code, 5 runs (144 atoms): 134 to 343 s each on 16 vCPUs (AMD EPYC, Intel Xeon).", "rev-vdW-DF2 single point on a slab in our DFT code, with a search for lower electronic states, 4 runs (144 to 157 atoms): 41 to 668 s each on 16 vCPUs (AMD EPYC, Intel Xeon).", "a search for a fragment's poses with the learned potential PET-MAD (109 atoms): 1,769 s on 16 vCPUs (AMD EPYC).", "a search for a step's saddles with the learned potential PET-MAD, 3 runs (109 to 157 atoms): 1,468 to 3,724 s each on 16 vCPUs (AMD EPYC, Intel Xeon).", "a search for a fragment's poses among spectators with the learned potential PET-MAD (157 atoms): 2,293 s on 16 vCPUs (Intel Xeon).", "rev-vdW-DF2 search for a saddle and its ends in our DFT code, with the learned potential PET-MAD choosing the steps, 2 runs (157 atoms): 1,991 to 4,233 s each on 16 vCPUs (Intel Xeon).", "r²SCAN+rVV10 single point on a slab in our DFT code, with a search for lower electronic states, 2 runs (144 to 157 atoms): 160 to 413 s each on 16 vCPUs (AMD EPYC, Intel Xeon).", "optB88-vdW single point on a slab in our DFT code, with a search for lower electronic states, 2 runs (144 to 157 atoms): 93 to 148 s each on 16 vCPUs (Intel Xeon).", "RPBE single point on a slab in our DFT code, with a search for lower electronic states, 2 runs (144 to 157 atoms): 32 to 61 s each on 16 vCPUs (AMD EPYC, Intel Xeon).", "rev-vdW-DF2 force constants of an adsorbate by finite differences in our DFT code, 3 runs (157 atoms): 1,040 to 1,905 s each on 16 vCPUs (Intel Xeon)."]}